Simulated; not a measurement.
{"series": "F atoms in place of O in amorphous Ga–Zn oxide (Ga:Zn = 5:1)", "what_changes": "the site, named by the metals about the O that was taken out", "about": "These values are gathered from the members' own records, and the series may have further members that aren't given here. A pair of members is compared in the methods that have both. The methods disagree on it if two put it in opposite orders, each by more than any stated margin, and it's otherwise too close to tell if one is within that margin. Signs are counted likewise. A percentage is null where the mean size is within the margin. Agreement between methods doesn't show that they're right.", "quantities": [{"quantity": "the level (+1/−1) from the conduction edge, in eV", "methods_and_checks": ["Plane-wave PAW DFT in our DFT code, in periodic amorphous cells of about 72 metal atoms that a learned potential quenched and r²SCAN relaxed. r²SCAN found the structures, and the hybrids are single points there. DD-PBE0 has 1/ε∞ of exact exchange, and HISS is a double range-separated hybrid. Each site is an O that was chosen at random, apart from its cell's others. \"HSE06, relaxed\" is no single point, but has each structure converged again in HSE06. At each charge DFT relaxed starting structures about the site. Where a first round of those gave a form of the wanted sort, with an even number of electrons, a learned potential proposed more. The lowest form of that sort was taken, which needn't be the lowest in the cell. Where hops were searched, it then settled, step by step, into any lower minimum that it reaches with its charge kept, either over less than 0.2 eV or, if that minimum is no hop away, by a way no higher than its lowest hop. The film wasn't annealed about it. At +1 it's the ion F⁻ at the chosen O's site, or within 2.5 Å of it. At −1, r²SCAN searched for a form that traps two further electrons on metals, of which one lies within 4.2 Å of that site or of the ion. Where there is none, or the level (+1/−1) lies over the conduction edge, it's a shallow donor as far as this search shows, and any such trap is at most metastable. Its starts had the ion at or beside its site, so that form and level are for an ion that has had no time to diffuse away. Parting into a neutral vacancy and a distant ion is often lower, and is estimated apart, where both were calculated. That adds the vacancy's formation energy to that of the added ion that is its cell's lowest in r²SCAN, with no interaction or barrier. Charge 0 wasn't searched, since all three traps of one electron that we tested gave it to the band in a larger cell. A formation energy has the Fermi level at the same method's conduction edge, counts F from ½F₂ and O from ½O₂ at rest, and has Kumagai and Oba's correction for a charge's images. A level (q/q′) is the Fermi level at which those charges' lowest forms tie. Unless they say otherwise, levels are counted from the same method's conduction edge in the perfect cell, with its atoms at rest, so a positive one is in the band. The valence edge is that cell's highest filled level, and a level under it means that the holes would rather be in the band. Two charges' forms may lie at different places, and what is calculated from both then includes the energy of that move. A site that has no such form, as one that traps nothing, has no value. At 30 sites of ten such defects in three compositions, r²SCAN's search was repeated with up to twice the starts and other random shakes. Of their 55 forms, 51 kept their energy within 0.05 eV. The other four differed by 0.3 to 0.5 eV (20 to 35% of r²SCAN's mean gap), two each way, so a search can miss a lower form. The two that fell were among the five traps beside F or Cl, so the level (+1/−1) may well be too high, there by 0.15 eV. In cells four times as large, relaxed again in r²SCAN at the lower cutoff and with no new search, 55 formation energies moved by 0.13 eV, and 39 levels by 0.12 (root mean squares; both about 9% of that gap). Those of charged added O, of two holes and of two trapped electrons moved by up to 0.5. At the same structures, 16 r²SCAN levels differed in VASP by 0.04 eV, and 47 formation energies by 0.08 (root mean squares; 3 and 6% of that gap). From each method's conduction edge, 27 two-electron levels of added O, and of N, F or Cl in an O's place, lay on average 0.60 eV higher in r²SCAN than in the RPA with G₀W₀'s edge, and 0.42 higher in HSE06 (20 and 14% of G₀W₀'s gap). DD-PBE0's and HISS's differed from the RPA's by 2 and 4% of it (root mean squares). No energy or level of this defect in an amorphous film was compared with a measurement, so those and their trends with composition are unchecked. In crystals, the enthalpies of making ZnF₂ and GaF₃ from their metals' oxides and F₂, with O₂ given off, were compared with measured ones, at 298 K and with r²SCAN's harmonic modes. HSE06's were 2.5% off (0.05 eV for each F; a root mean square), within our bar of 0.2 eV, r²SCAN's and DD-PBE0's 3%, and HISS's 6%. In crystalline In₂O₃ and ZnO, r²SCAN's search found no form that traps further electrons. That agrees with measured films of In₂O₃ and (Mg,Zn)O, in which F is a shallow donor, though most of their F gives no carrier. HSE06's gap of amorphous InGaZnO₄ is 21% under measured ones, and DD-PBE0's and HISS's are 8 to 9% over."], "members": [{"member": "cell 1, site 136 (Ga3)", "r²SCAN": 0.42, "HSE06": 0.16, "DD-PBE0": -0.37, "HISS": -0.2, "HSE06, relaxed": 0.14}, {"member": "cell 1, site 151 (Ga2Zn2)", "note": "A form of it settled lower while its hops were searched.", "r²SCAN": 0.6, "HSE06": 0.4, "DD-PBE0": -0.1, "HISS": 0.11}, {"member": "cell 2, site 108 (Ga3)", "note": "Its charges' forms lie 3.0 Å apart. A form of it settled lower while its hops were searched.", "r²SCAN": -0.17, "HSE06": -0.42, "DD-PBE0": -0.93, "HISS": -0.71, "HSE06, relaxed": -0.45}, {"member": "cell 2, site 161 (Ga3)", "note": "A form of it settled lower while its hops were searched.", "r²SCAN": 0.63, "HSE06": 0.35, "DD-PBE0": -0.19, "HISS": 0.02, "HSE06, relaxed": 0.32}, {"member": "cell 3, site 145 (Ga3)", "note": "Its charges' forms lie 2.8 Å apart. A form of it settled lower while its hops were searched.", "r²SCAN": 0.54, "HSE06": 0.3, "DD-PBE0": -0.23, "HISS": -0.07, "HSE06, relaxed": 0.29}, {"member": "cell 3, site 162 (Ga3)", "r²SCAN": 0.38, "HSE06": 0.1, "DD-PBE0": -0.46, "HISS": -0.32, "HSE06, relaxed": 0.07}, {"member": "cell 4, site 130 (Ga3)", "note": "A form of it settled lower while its hops were searched.", "r²SCAN": 0.33, "HSE06": 0.11, "DD-PBE0": -0.4, "HISS": -0.21, "HSE06, relaxed": 0.09}, {"member": "cell 4, site 169 (Ga3)", "note": "Its defect led to a lower form of the cell. A form of it settled lower while its hops were searched.", "r²SCAN": 0.0, "HSE06": -0.26, "DD-PBE0": -0.8, "HISS": -0.65, "HSE06, relaxed": -0.3}, {"member": "cell 5, site 133 (Ga2Zn)", "note": "Its charges' forms lie 2.2 Å apart.", "r²SCAN": 0.61, "HSE06": 0.39, "DD-PBE0": -0.08, "HISS": 0.21, "HSE06, relaxed": 0.35}, {"member": "cell 5, site 72 (Ga3)", "r²SCAN": 0.27, "HSE06": 0.03, "DD-PBE0": -0.5, "HISS": -0.34, "HSE06, relaxed": 0.02}, {"member": "cell 6, site 113 (Ga3)", "note": "Its charges' forms lie 2.9 Å apart. A form of it settled lower while its hops were searched.", "r²SCAN": 0.06, "HSE06": -0.18, "DD-PBE0": -0.7, "HISS": -0.53, "HSE06, relaxed": -0.21}, {"member": "cell 6, site 141 (Ga2Zn)", "r²SCAN": 0.34, "HSE06": 0.09, "DD-PBE0": -0.44, "HISS": -0.24, "HSE06, relaxed": 0.06}, {"member": "cell 7, site 167 (Ga2Zn)", "note": "Its charges' forms lie 4.1 Å apart.", "r²SCAN": 0.28, "HSE06": 0.05, "DD-PBE0": -0.45, "HISS": -0.23, "HSE06, relaxed": 0.02}, {"member": "cell 7, site 93 (Ga3)", "note": "Its charges' forms lie 3.0 Å apart. A form of it settled lower while its hops were searched.", "r²SCAN": 0.13, "HSE06": -0.14, "DD-PBE0": -0.65, "HISS": -0.43, "HSE06, relaxed": -0.16}, {"member": "cell 8, site 132 (Ga3)", "r²SCAN": 0.64, "HSE06": 0.44, "DD-PBE0": -0.05, "HISS": 0.19, "HSE06, relaxed": 0.42}, {"member": "cell 8, site 161 (Ga2Zn)", "note": "A form of it settled lower while its hops were searched.", "r²SCAN": 0.2, "HSE06": -0.06, "DD-PBE0": -0.59, "HISS": -0.45, "HSE06, relaxed": -0.08}], "agreement": {"margin": 0.05, "all methods": {"on_each_member's_sign": {"agree": 1, "disagree": 13, "too_close_to_tell": 2}, "on_each_pair's_order": {"agree": 98, "disagree": 1, "too_close_to_tell": 21}}, "HSE06 against r²SCAN": {"on_each_member's_sign": {"agree": 10, "disagree": 3, "too_close_to_tell": 3}, "on_each_pair's_order": {"agree": 103, "disagree": 0, "too_close_to_tell": 17}, "mean_difference": -0.244, "mean_absolute_difference_as_percent_of_the_mean_size": 69.6, "mean_absolute_difference_in_changes_between_members_as_percent_of_their_mean_size": 10.3}, "DD-PBE0 against r²SCAN": {"on_each_member's_sign": {"agree": 1, "disagree": 13, "too_close_to_tell": 2}, "on_each_pair's_order": {"agree": 102, "disagree": 0, "too_close_to_tell": 18}, "mean_difference": -0.763, "mean_absolute_difference_as_percent_of_the_mean_size": 217.9, "mean_absolute_difference_in_changes_between_members_as_percent_of_their_mean_size": 18.1}, "HISS against r²SCAN": {"on_each_member's_sign": {"agree": 4, "disagree": 10, "too_close_to_tell": 2}, "on_each_pair's_order": {"agree": 101, "disagree": 1, "too_close_to_tell": 18}, "mean_difference": -0.569, "mean_absolute_difference_as_percent_of_the_mean_size": 162.7, "mean_absolute_difference_in_changes_between_members_as_percent_of_their_mean_size": 31.9}, "HSE06, relaxed against r²SCAN": {"on_each_member's_sign": {"agree": 9, "disagree": 3, "too_close_to_tell": 3}, "on_each_pair's_order": {"agree": 89, "disagree": 0, "too_close_to_tell": 16}, "mean_difference": -0.272, "mean_absolute_difference_as_percent_of_the_mean_size": 81.6, "mean_absolute_difference_in_changes_between_members_as_percent_of_their_mean_size": 10.6}}}, {"quantity": "the formation energy at charge +1, in eV", "methods_and_checks": ["Plane-wave PAW DFT in our DFT code, in periodic amorphous cells of about 72 metal atoms that a learned potential quenched and r²SCAN relaxed. r²SCAN found the structures, and the hybrids are single points there. DD-PBE0 has 1/ε∞ of exact exchange, and HISS is a double range-separated hybrid. Each site is an O that was chosen at random, apart from its cell's others. \"HSE06, relaxed\" is no single point, but has each structure converged again in HSE06. At each charge DFT relaxed starting structures about the site. Where a first round of those gave a form of the wanted sort, with an even number of electrons, a learned potential proposed more. The lowest form of that sort was taken, which needn't be the lowest in the cell. Where hops were searched, it then settled, step by step, into any lower minimum that it reaches with its charge kept, either over less than 0.2 eV or, if that minimum is no hop away, by a way no higher than its lowest hop. The film wasn't annealed about it. At +1 it's the ion F⁻ at the chosen O's site, or within 2.5 Å of it. At −1, r²SCAN searched for a form that traps two further electrons on metals, of which one lies within 4.2 Å of that site or of the ion. Where there is none, or the level (+1/−1) lies over the conduction edge, it's a shallow donor as far as this search shows, and any such trap is at most metastable. Its starts had the ion at or beside its site, so that form and level are for an ion that has had no time to diffuse away. Parting into a neutral vacancy and a distant ion is often lower, and is estimated apart, where both were calculated. That adds the vacancy's formation energy to that of the added ion that is its cell's lowest in r²SCAN, with no interaction or barrier. Charge 0 wasn't searched, since all three traps of one electron that we tested gave it to the band in a larger cell. A formation energy has the Fermi level at the same method's conduction edge, counts F from ½F₂ and O from ½O₂ at rest, and has Kumagai and Oba's correction for a charge's images. A level (q/q′) is the Fermi level at which those charges' lowest forms tie. Unless they say otherwise, levels are counted from the same method's conduction edge in the perfect cell, with its atoms at rest, so a positive one is in the band. The valence edge is that cell's highest filled level, and a level under it means that the holes would rather be in the band. Two charges' forms may lie at different places, and what is calculated from both then includes the energy of that move. A site that has no such form, as one that traps nothing, has no value. At 30 sites of ten such defects in three compositions, r²SCAN's search was repeated with up to twice the starts and other random shakes. Of their 55 forms, 51 kept their energy within 0.05 eV. The other four differed by 0.3 to 0.5 eV (20 to 35% of r²SCAN's mean gap), two each way, so a search can miss a lower form. The two that fell were among the five traps beside F or Cl, so the level (+1/−1) may well be too high, there by 0.15 eV. In cells four times as large, relaxed again in r²SCAN at the lower cutoff and with no new search, 55 formation energies moved by 0.13 eV, and 39 levels by 0.12 (root mean squares; both about 9% of that gap). Those of charged added O, of two holes and of two trapped electrons moved by up to 0.5. At the same structures, 16 r²SCAN levels differed in VASP by 0.04 eV, and 47 formation energies by 0.08 (root mean squares; 3 and 6% of that gap). From each method's conduction edge, 27 two-electron levels of added O, and of N, F or Cl in an O's place, lay on average 0.60 eV higher in r²SCAN than in the RPA with G₀W₀'s edge, and 0.42 higher in HSE06 (20 and 14% of G₀W₀'s gap). DD-PBE0's and HISS's differed from the RPA's by 2 and 4% of it (root mean squares). No energy or level of this defect in an amorphous film was compared with a measurement, so those and their trends with composition are unchecked. In crystals, the enthalpies of making ZnF₂ and GaF₃ from their metals' oxides and F₂, with O₂ given off, were compared with measured ones, at 298 K and with r²SCAN's harmonic modes. HSE06's were 2.5% off (0.05 eV for each F; a root mean square), within our bar of 0.2 eV, r²SCAN's and DD-PBE0's 3%, and HISS's 6%. In crystalline In₂O₃ and ZnO, r²SCAN's search found no form that traps further electrons. That agrees with measured films of In₂O₃ and (Mg,Zn)O, in which F is a shallow donor, though most of their F gives no carrier. HSE06's gap of amorphous InGaZnO₄ is 21% under measured ones, and DD-PBE0's and HISS's are 8 to 9% over."], "members": [{"member": "cell 1, site 136 (Ga3)", "r²SCAN": 0.36, "HSE06": 0.66, "DD-PBE0": 1.19, "HISS": 1.07, "HSE06, relaxed": 0.68}, {"member": "cell 1, site 151 (Ga2Zn2)", "note": "Its own metals are GaZn. A form of it settled lower while its hops were searched.", "r²SCAN": -0.62, "HSE06": -0.39, "DD-PBE0": 0.1, "HISS": -0.13, "HSE06, relaxed": -0.36}, {"member": "cell 2, site 108 (Ga3)", "note": "Its own metals are Ga2. A form of it settled lower while its hops were searched.", "r²SCAN": 0.18, "HSE06": 0.49, "DD-PBE0": 1.02, "HISS": 0.86, "HSE06, relaxed": 0.52}, {"member": "cell 2, site 161 (Ga3)", "note": "A form of it settled lower while its hops were searched.", "r²SCAN": -0.48, "HSE06": -0.14, "DD-PBE0": 0.44, "HISS": 0.34, "HSE06, relaxed": -0.11}, {"member": "cell 3, site 145 (Ga3)", "note": "Its own metals are Ga2. A form of it settled lower while its hops were searched.", "r²SCAN": -0.6, "HSE06": -0.32, "DD-PBE0": 0.25, "HISS": 0.18, "HSE06, relaxed": -0.3}, {"member": "cell 3, site 162 (Ga3)", "note": "Its own metals are Ga2.", "r²SCAN": -0.39, "HSE06": -0.07, "DD-PBE0": 0.51, "HISS": 0.42, "HSE06, relaxed": -0.04}, {"member": "cell 4, site 130 (Ga3)", "note": "Its own metals are Ga2. A form of it settled lower while its hops were searched.", "r²SCAN": -0.47, "HSE06": -0.21, "DD-PBE0": 0.32, "HISS": 0.26, "HSE06, relaxed": -0.19}, {"member": "cell 4, site 169 (Ga3)", "note": "Its own metals are Ga2. Its defect led to a lower form of the cell. A form of it settled lower while its hops were searched.", "r²SCAN": -0.27, "HSE06": 0.06, "DD-PBE0": 0.64, "HISS": 0.66, "HSE06, relaxed": 0.08}, {"member": "cell 5, site 133 (Ga2Zn)", "r²SCAN": -0.58, "HSE06": -0.35, "DD-PBE0": 0.12, "HISS": -0.11, "HSE06, relaxed": -0.3}, {"member": "cell 5, site 72 (Ga3)", "note": "Its own metals are Ga2.", "r²SCAN": -0.02, "HSE06": 0.27, "DD-PBE0": 0.79, "HISS": 0.73, "HSE06, relaxed": 0.29}, {"member": "cell 6, site 113 (Ga3)", "note": "Its own metals are Ga2. A form of it settled lower while its hops were searched.", "r²SCAN": 0.68, "HSE06": 0.94, "DD-PBE0": 1.44, "HISS": 1.3, "HSE06, relaxed": 0.96}, {"member": "cell 6, site 141 (Ga2Zn)", "note": "Its own metals are Ga2.", "r²SCAN": 0.03, "HSE06": 0.33, "DD-PBE0": 0.87, "HISS": 0.77, "HSE06, relaxed": 0.36}, {"member": "cell 7, site 167 (Ga2Zn)", "r²SCAN": -0.47, "HSE06": -0.19, "DD-PBE0": 0.34, "HISS": 0.21, "HSE06, relaxed": -0.16}, {"member": "cell 7, site 93 (Ga3)", "note": "A form of it settled lower while its hops were searched.", "r²SCAN": 0.27, "HSE06": 0.55, "DD-PBE0": 1.05, "HISS": 0.91, "HSE06, relaxed": 0.58}, {"member": "cell 8, site 132 (Ga3)", "note": "Its own metals are Ga2.", "r²SCAN": -0.13, "HSE06": 0.12, "DD-PBE0": 0.61, "HISS": 0.43, "HSE06, relaxed": 0.14}, {"member": "cell 8, site 161 (Ga2Zn)", "note": "Its own metals are GaZn. A form of it settled lower while its hops were searched.", "r²SCAN": -0.2, "HSE06": 0.1, "DD-PBE0": 0.64, "HISS": 0.57, "HSE06, relaxed": 0.12}], "agreement": {"margin": 0.05, "all methods": {"on_each_member's_sign": {"agree": 4, "disagree": 10, "too_close_to_tell": 2}, "on_each_pair's_order": {"agree": 107, "disagree": 3, "too_close_to_tell": 10}}, "HSE06 against r²SCAN": {"on_each_member's_sign": {"agree": 11, "disagree": 3, "too_close_to_tell": 2}, "on_each_pair's_order": {"agree": 111, "disagree": 0, "too_close_to_tell": 9}, "mean_difference": 0.285, "mean_absolute_difference_as_percent_of_the_mean_size": 79.3, "mean_absolute_difference_in_changes_between_members_as_percent_of_their_mean_size": 8.6}, "DD-PBE0 against r²SCAN": {"on_each_member's_sign": {"agree": 4, "disagree": 10, "too_close_to_tell": 2}, "on_each_pair's_order": {"agree": 109, "disagree": 0, "too_close_to_tell": 11}, "mean_difference": 0.815, "mean_absolute_difference_as_percent_of_the_mean_size": 226.8, "mean_absolute_difference_in_changes_between_members_as_percent_of_their_mean_size": 16.9}, "HISS against r²SCAN": {"on_each_member's_sign": {"agree": 6, "disagree": 8, "too_close_to_tell": 2}, "on_each_pair's_order": {"agree": 107, "disagree": 3, "too_close_to_tell": 10}, "mean_difference": 0.699, "mean_absolute_difference_as_percent_of_the_mean_size": 194.4, "mean_absolute_difference_in_changes_between_members_as_percent_of_their_mean_size": 31.3}, "HSE06, relaxed against r²SCAN": {"on_each_member's_sign": {"agree": 10, "disagree": 3, "too_close_to_tell": 3}, "on_each_pair's_order": {"agree": 111, "disagree": 0, "too_close_to_tell": 9}, "mean_difference": 0.311, "mean_absolute_difference_as_percent_of_the_mean_size": 86.6, "mean_absolute_difference_in_changes_between_members_as_percent_of_their_mean_size": 8.3}}}, {"quantity": "the formation energy at charge −1, in eV", "methods_and_checks": ["Plane-wave PAW DFT in our DFT code, in periodic amorphous cells of about 72 metal atoms that a learned potential quenched and r²SCAN relaxed. r²SCAN found the structures, and the hybrids are single points there. DD-PBE0 has 1/ε∞ of exact exchange, and HISS is a double range-separated hybrid. Each site is an O that was chosen at random, apart from its cell's others. \"HSE06, relaxed\" is no single point, but has each structure converged again in HSE06. At each charge DFT relaxed starting structures about the site. Where a first round of those gave a form of the wanted sort, with an even number of electrons, a learned potential proposed more. The lowest form of that sort was taken, which needn't be the lowest in the cell. Where hops were searched, it then settled, step by step, into any lower minimum that it reaches with its charge kept, either over less than 0.2 eV or, if that minimum is no hop away, by a way no higher than its lowest hop. The film wasn't annealed about it. At +1 it's the ion F⁻ at the chosen O's site, or within 2.5 Å of it. At −1, r²SCAN searched for a form that traps two further electrons on metals, of which one lies within 4.2 Å of that site or of the ion. Where there is none, or the level (+1/−1) lies over the conduction edge, it's a shallow donor as far as this search shows, and any such trap is at most metastable. Its starts had the ion at or beside its site, so that form and level are for an ion that has had no time to diffuse away. Parting into a neutral vacancy and a distant ion is often lower, and is estimated apart, where both were calculated. That adds the vacancy's formation energy to that of the added ion that is its cell's lowest in r²SCAN, with no interaction or barrier. Charge 0 wasn't searched, since all three traps of one electron that we tested gave it to the band in a larger cell. A formation energy has the Fermi level at the same method's conduction edge, counts F from ½F₂ and O from ½O₂ at rest, and has Kumagai and Oba's correction for a charge's images. A level (q/q′) is the Fermi level at which those charges' lowest forms tie. Unless they say otherwise, levels are counted from the same method's conduction edge in the perfect cell, with its atoms at rest, so a positive one is in the band. The valence edge is that cell's highest filled level, and a level under it means that the holes would rather be in the band. Two charges' forms may lie at different places, and what is calculated from both then includes the energy of that move. A site that has no such form, as one that traps nothing, has no value. At 30 sites of ten such defects in three compositions, r²SCAN's search was repeated with up to twice the starts and other random shakes. Of their 55 forms, 51 kept their energy within 0.05 eV. The other four differed by 0.3 to 0.5 eV (20 to 35% of r²SCAN's mean gap), two each way, so a search can miss a lower form. The two that fell were among the five traps beside F or Cl, so the level (+1/−1) may well be too high, there by 0.15 eV. In cells four times as large, relaxed again in r²SCAN at the lower cutoff and with no new search, 55 formation energies moved by 0.13 eV, and 39 levels by 0.12 (root mean squares; both about 9% of that gap). Those of charged added O, of two holes and of two trapped electrons moved by up to 0.5. At the same structures, 16 r²SCAN levels differed in VASP by 0.04 eV, and 47 formation energies by 0.08 (root mean squares; 3 and 6% of that gap). From each method's conduction edge, 27 two-electron levels of added O, and of N, F or Cl in an O's place, lay on average 0.60 eV higher in r²SCAN than in the RPA with G₀W₀'s edge, and 0.42 higher in HSE06 (20 and 14% of G₀W₀'s gap). DD-PBE0's and HISS's differed from the RPA's by 2 and 4% of it (root mean squares). No energy or level of this defect in an amorphous film was compared with a measurement, so those and their trends with composition are unchecked. In crystals, the enthalpies of making ZnF₂ and GaF₃ from their metals' oxides and F₂, with O₂ given off, were compared with measured ones, at 298 K and with r²SCAN's harmonic modes. HSE06's were 2.5% off (0.05 eV for each F; a root mean square), within our bar of 0.2 eV, r²SCAN's and DD-PBE0's 3%, and HISS's 6%. In crystalline In₂O₃ and ZnO, r²SCAN's search found no form that traps further electrons. That agrees with measured films of In₂O₃ and (Mg,Zn)O, in which F is a shallow donor, though most of their F gives no carrier. HSE06's gap of amorphous InGaZnO₄ is 21% under measured ones, and DD-PBE0's and HISS's are 8 to 9% over."], "members": [{"member": "cell 1, site 136 (Ga3)", "note": "Its own metals are Ga2.", "r²SCAN": 1.2, "HSE06": 0.97, "DD-PBE0": 0.45, "HISS": 0.68, "HSE06, relaxed": 0.95}, {"member": "cell 1, site 151 (Ga2Zn2)", "note": "Its own metals are Ga2Zn.", "r²SCAN": 0.58, "HSE06": 0.4, "DD-PBE0": -0.1, "HISS": 0.09}, {"member": "cell 2, site 108 (Ga3)", "note": "Its own metals are Ga2.", "r²SCAN": -0.15, "HSE06": -0.35, "DD-PBE0": -0.84, "HISS": -0.55, "HSE06, relaxed": -0.37}, {"member": "cell 2, site 161 (Ga3)", "note": "Its own metals are Ga2. ", "r²SCAN": 0.77, "HSE06": 0.56, "DD-PBE0": 0.06, "HISS": 0.38, "HSE06, relaxed": 0.52}, {"member": "cell 3, site 145 (Ga3)", "note": "Its own metals are GaZn. ", "r²SCAN": 0.47, "HSE06": 0.29, "DD-PBE0": -0.21, "HISS": 0.04, "HSE06, relaxed": 0.27}, {"member": "cell 3, site 162 (Ga3)", "note": "Its own metals are Ga2.", "r²SCAN": 0.37, "HSE06": 0.12, "DD-PBE0": -0.41, "HISS": -0.22, "HSE06, relaxed": 0.09}, {"member": "cell 4, site 130 (Ga3)", "note": "Its own metals are Ga2.", "r²SCAN": 0.19, "HSE06": 0.01, "DD-PBE0": -0.48, "HISS": -0.16, "HSE06, relaxed": -0.01}, {"member": "cell 4, site 169 (Ga3)", "note": "Its own metals are Ga2. Its defect led to a lower form of the cell.", "r²SCAN": -0.27, "HSE06": -0.47, "DD-PBE0": -0.96, "HISS": -0.64, "HSE06, relaxed": -0.52}, {"member": "cell 5, site 133 (Ga2Zn)", "note": "Its own metals are Ga3.", "r²SCAN": 0.63, "HSE06": 0.43, "DD-PBE0": -0.03, "HISS": 0.3, "HSE06, relaxed": 0.4}, {"member": "cell 5, site 72 (Ga3)", "note": "Its own metals are Ga.", "r²SCAN": 0.53, "HSE06": 0.32, "DD-PBE0": -0.2, "HISS": 0.04, "HSE06, relaxed": 0.33}, {"member": "cell 6, site 113 (Ga3)", "note": "Its own metals are Ga2.", "r²SCAN": 0.8, "HSE06": 0.58, "DD-PBE0": 0.04, "HISS": 0.24, "HSE06, relaxed": 0.55}, {"member": "cell 6, site 141 (Ga2Zn)", "r²SCAN": 0.7, "HSE06": 0.51, "DD-PBE0": -0.01, "HISS": 0.28, "HSE06, relaxed": 0.48}, {"member": "cell 7, site 167 (Ga2Zn)", "note": "Its own metals are GaZn.", "r²SCAN": 0.09, "HSE06": -0.09, "DD-PBE0": -0.57, "HISS": -0.26, "HSE06, relaxed": -0.12}, {"member": "cell 7, site 93 (Ga3)", "note": "Its own metals are Ga2.", "r²SCAN": 0.52, "HSE06": 0.28, "DD-PBE0": -0.24, "HISS": 0.06, "HSE06, relaxed": 0.25}, {"member": "cell 8, site 132 (Ga3)", "note": "Its own metals are Ga2.", "r²SCAN": 1.14, "HSE06": 0.99, "DD-PBE0": 0.5, "HISS": 0.81, "HSE06, relaxed": 0.97}, {"member": "cell 8, site 161 (Ga2Zn)", "note": "Its own metals are GaZn.", "r²SCAN": 0.21, "HSE06": -0.02, "DD-PBE0": -0.55, "HISS": -0.33, "HSE06, relaxed": -0.04}], "agreement": {"margin": 0.05, "all methods": {"on_each_member's_sign": {"agree": 5, "disagree": 8, "too_close_to_tell": 3}, "on_each_pair's_order": {"agree": 103, "disagree": 4, "too_close_to_tell": 13}}, "HSE06 against r²SCAN": {"on_each_member's_sign": {"agree": 13, "disagree": 1, "too_close_to_tell": 2}, "on_each_pair's_order": {"agree": 111, "disagree": 0, "too_close_to_tell": 9}, "mean_difference": -0.203, "mean_absolute_difference_as_percent_of_the_mean_size": 37.7, "mean_absolute_difference_in_changes_between_members_as_percent_of_their_mean_size": 6.5}, "DD-PBE0 against r²SCAN": {"on_each_member's_sign": {"agree": 5, "disagree": 8, "too_close_to_tell": 3}, "on_each_pair's_order": {"agree": 109, "disagree": 0, "too_close_to_tell": 11}, "mean_difference": -0.708, "mean_absolute_difference_as_percent_of_the_mean_size": 131.4, "mean_absolute_difference_in_changes_between_members_as_percent_of_their_mean_size": 10.8}, "HISS against r²SCAN": {"on_each_member's_sign": {"agree": 10, "disagree": 4, "too_close_to_tell": 2}, "on_each_pair's_order": {"agree": 104, "disagree": 4, "too_close_to_tell": 12}, "mean_difference": -0.439, "mean_absolute_difference_as_percent_of_the_mean_size": 81.4, "mean_absolute_difference_in_changes_between_members_as_percent_of_their_mean_size": 21.2}, "HSE06, relaxed against r²SCAN": {"on_each_member's_sign": {"agree": 12, "disagree": 1, "too_close_to_tell": 2}, "on_each_pair's_order": {"agree": 99, "disagree": 0, "too_close_to_tell": 6}, "mean_difference": -0.23, "mean_absolute_difference_as_percent_of_the_mean_size": 42.9, "mean_absolute_difference_in_changes_between_members_as_percent_of_their_mean_size": 7.1}}}, {"quantity": "the Fermi level at which the ion at charge +1 would take two electrons and part into a neutral vacancy and a distant ion, from the conduction edge, in eV", "methods_and_checks": ["Plane-wave PAW DFT in our DFT code, in periodic amorphous cells of about 72 metal atoms that a learned potential quenched and r²SCAN relaxed. r²SCAN found the structures, and the hybrids are single points there. DD-PBE0 has 1/ε∞ of exact exchange, and HISS is a double range-separated hybrid. Each site is an O that was chosen at random, apart from its cell's others. \"HSE06, relaxed\" is no single point, but has each structure converged again in HSE06. At each charge DFT relaxed starting structures about the site. Where a first round of those gave a form of the wanted sort, with an even number of electrons, a learned potential proposed more. The lowest form of that sort was taken, which needn't be the lowest in the cell. Where hops were searched, it then settled, step by step, into any lower minimum that it reaches with its charge kept, either over less than 0.2 eV or, if that minimum is no hop away, by a way no higher than its lowest hop. The film wasn't annealed about it. At +1 it's the ion F⁻ at the chosen O's site, or within 2.5 Å of it. At −1, r²SCAN searched for a form that traps two further electrons on metals, of which one lies within 4.2 Å of that site or of the ion. Where there is none, or the level (+1/−1) lies over the conduction edge, it's a shallow donor as far as this search shows, and any such trap is at most metastable. Its starts had the ion at or beside its site, so that form and level are for an ion that has had no time to diffuse away. Parting into a neutral vacancy and a distant ion is often lower, and is estimated apart, where both were calculated. That adds the vacancy's formation energy to that of the added ion that is its cell's lowest in r²SCAN, with no interaction or barrier. Charge 0 wasn't searched, since all three traps of one electron that we tested gave it to the band in a larger cell. A formation energy has the Fermi level at the same method's conduction edge, counts F from ½F₂ and O from ½O₂ at rest, and has Kumagai and Oba's correction for a charge's images. A level (q/q′) is the Fermi level at which those charges' lowest forms tie. Unless they say otherwise, levels are counted from the same method's conduction edge in the perfect cell, with its atoms at rest, so a positive one is in the band. The valence edge is that cell's highest filled level, and a level under it means that the holes would rather be in the band. Two charges' forms may lie at different places, and what is calculated from both then includes the energy of that move. A site that has no such form, as one that traps nothing, has no value. At 30 sites of ten such defects in three compositions, r²SCAN's search was repeated with up to twice the starts and other random shakes. Of their 55 forms, 51 kept their energy within 0.05 eV. The other four differed by 0.3 to 0.5 eV (20 to 35% of r²SCAN's mean gap), two each way, so a search can miss a lower form. The two that fell were among the five traps beside F or Cl, so the level (+1/−1) may well be too high, there by 0.15 eV. In cells four times as large, relaxed again in r²SCAN at the lower cutoff and with no new search, 55 formation energies moved by 0.13 eV, and 39 levels by 0.12 (root mean squares; both about 9% of that gap). Those of charged added O, of two holes and of two trapped electrons moved by up to 0.5. At the same structures, 16 r²SCAN levels differed in VASP by 0.04 eV, and 47 formation energies by 0.08 (root mean squares; 3 and 6% of that gap). From each method's conduction edge, 27 two-electron levels of added O, and of N, F or Cl in an O's place, lay on average 0.60 eV higher in r²SCAN than in the RPA with G₀W₀'s edge, and 0.42 higher in HSE06 (20 and 14% of G₀W₀'s gap). DD-PBE0's and HISS's differed from the RPA's by 2 and 4% of it (root mean squares). No energy or level of this defect in an amorphous film was compared with a measurement, so those and their trends with composition are unchecked. In crystals, the enthalpies of making ZnF₂ and GaF₃ from their metals' oxides and F₂, with O₂ given off, were compared with measured ones, at 298 K and with r²SCAN's harmonic modes. HSE06's were 2.5% off (0.05 eV for each F; a root mean square), within our bar of 0.2 eV, r²SCAN's and DD-PBE0's 3%, and HISS's 6%. In crystalline In₂O₃ and ZnO, r²SCAN's search found no form that traps further electrons. That agrees with measured films of In₂O₃ and (Mg,Zn)O, in which F is a shallow donor, though most of their F gives no carrier. HSE06's gap of amorphous InGaZnO₄ is 21% under measured ones, and DD-PBE0's and HISS's are 8 to 9% over."], "members": [{"member": "cell 1, site 136 (Ga3)", "r²SCAN": 0.16, "HSE06": -0.08, "DD-PBE0": -0.58, "HISS": -0.4, "HSE06, relaxed": -0.11}, {"member": "cell 1, site 151 (Ga2Zn2)", "note": "A form of it settled lower while its hops were searched.", "r²SCAN": 0.61, "HSE06": 0.37, "DD-PBE0": -0.15, "HISS": -0.01, "HSE06, relaxed": 0.34}, {"member": "cell 2, site 108 (Ga3)", "note": "A form of it settled lower while its hops were searched.", "r²SCAN": -0.28, "HSE06": -0.52, "DD-PBE0": -1.03, "HISS": -0.8, "HSE06, relaxed": -0.54}, {"member": "cell 3, site 162 (Ga3)", "r²SCAN": 0.42, "HSE06": 0.15, "DD-PBE0": -0.41, "HISS": -0.22, "HSE06, relaxed": 0.13}, {"member": "cell 4, site 130 (Ga3)", "note": "A form of it settled lower while its hops were searched.", "r²SCAN": 0.08, "HSE06": -0.13, "DD-PBE0": -0.63, "HISS": -0.45, "HSE06, relaxed": -0.15}, {"member": "cell 5, site 133 (Ga2Zn)", "r²SCAN": 0.36, "HSE06": 0.1, "DD-PBE0": -0.44, "HISS": -0.27, "HSE06, relaxed": 0.08}, {"member": "cell 5, site 72 (Ga3)", "r²SCAN": 0.4, "HSE06": 0.19, "DD-PBE0": -0.32, "HISS": -0.11, "HSE06, relaxed": 0.18}, {"member": "cell 6, site 113 (Ga3)", "note": "A form of it settled lower while its hops were searched.", "r²SCAN": -0.41, "HSE06": -0.67, "DD-PBE0": -1.21, "HISS": -1.05, "HSE06, relaxed": -0.7}, {"member": "cell 6, site 141 (Ga2Zn)", "r²SCAN": -0.07, "HSE06": -0.32, "DD-PBE0": -0.84, "HISS": -0.64, "HSE06, relaxed": -0.35}, {"member": "cell 7, site 167 (Ga2Zn)", "r²SCAN": 0.0, "HSE06": -0.2, "DD-PBE0": -0.69, "HISS": -0.43, "HSE06, relaxed": -0.24}, {"member": "cell 7, site 93 (Ga3)", "note": "A form of it settled lower while its hops were searched.", "r²SCAN": 0.04, "HSE06": -0.19, "DD-PBE0": -0.68, "HISS": -0.44, "HSE06, relaxed": -0.22}, {"member": "cell 8, site 132 (Ga3)", "r²SCAN": 0.45, "HSE06": 0.27, "DD-PBE0": -0.21, "HISS": 0.03, "HSE06, relaxed": 0.25}, {"member": "cell 8, site 161 (Ga2Zn)", "note": "A form of it settled lower while its hops were searched.", "r²SCAN": 0.09, "HSE06": -0.12, "DD-PBE0": -0.62, "HISS": -0.43, "HSE06, relaxed": -0.14}], "agreement": {"margin": 0.05, "all methods": {"on_each_member's_sign": {"agree": 3, "disagree": 8, "too_close_to_tell": 2}, "on_each_pair's_order": {"agree": 62, "disagree": 0, "too_close_to_tell": 16}}, "HSE06 against r²SCAN": {"on_each_member's_sign": {"agree": 8, "disagree": 3, "too_close_to_tell": 2}, "on_each_pair's_order": {"agree": 67, "disagree": 0, "too_close_to_tell": 11}, "mean_difference": -0.231, "mean_absolute_difference_as_percent_of_the_mean_size": 89.0, "mean_absolute_difference_in_changes_between_members_as_percent_of_their_mean_size": 9.0}, "DD-PBE0 against r²SCAN": {"on_each_member's_sign": {"agree": 3, "disagree": 8, "too_close_to_tell": 2}, "on_each_pair's_order": {"agree": 67, "disagree": 0, "too_close_to_tell": 11}, "mean_difference": -0.743, "mean_absolute_difference_as_percent_of_the_mean_size": 286.6, "mean_absolute_difference_in_changes_between_members_as_percent_of_their_mean_size": 16.3}, "HISS against r²SCAN": {"on_each_member's_sign": {"agree": 3, "disagree": 6, "too_close_to_tell": 4}, "on_each_pair's_order": {"agree": 62, "disagree": 0, "too_close_to_tell": 16}, "mean_difference": -0.544, "mean_absolute_difference_as_percent_of_the_mean_size": 209.8, "mean_absolute_difference_in_changes_between_members_as_percent_of_their_mean_size": 25.2}, "HSE06, relaxed against r²SCAN": {"on_each_member's_sign": {"agree": 8, "disagree": 3, "too_close_to_tell": 2}, "on_each_pair's_order": {"agree": 67, "disagree": 0, "too_close_to_tell": 11}, "mean_difference": -0.255, "mean_absolute_difference_as_percent_of_the_mean_size": 98.5, "mean_absolute_difference_in_changes_between_members_as_percent_of_their_mean_size": 9.6}}}, {"quantity": "the energy of filling the same site's vacancy from ½F₂, from charge 0 to +1, with electrons at the conduction edge, in eV", "methods_and_checks": ["Plane-wave PAW DFT in our DFT code, in periodic amorphous cells of about 72 metal atoms that a learned potential quenched and r²SCAN relaxed. r²SCAN found the structures, and the hybrids are single points there. DD-PBE0 has 1/ε∞ of exact exchange, and HISS is a double range-separated hybrid. Each site is an O that was chosen at random, apart from its cell's others. \"HSE06, relaxed\" is no single point, but has each structure converged again in HSE06. At each charge DFT relaxed starting structures about the site. Where a first round of those gave a form of the wanted sort, with an even number of electrons, a learned potential proposed more. The lowest form of that sort was taken, which needn't be the lowest in the cell. Where hops were searched, it then settled, step by step, into any lower minimum that it reaches with its charge kept, either over less than 0.2 eV or, if that minimum is no hop away, by a way no higher than its lowest hop. The film wasn't annealed about it. At +1 it's the ion F⁻ at the chosen O's site, or within 2.5 Å of it. At −1, r²SCAN searched for a form that traps two further electrons on metals, of which one lies within 4.2 Å of that site or of the ion. Where there is none, or the level (+1/−1) lies over the conduction edge, it's a shallow donor as far as this search shows, and any such trap is at most metastable. Its starts had the ion at or beside its site, so that form and level are for an ion that has had no time to diffuse away. Parting into a neutral vacancy and a distant ion is often lower, and is estimated apart, where both were calculated. That adds the vacancy's formation energy to that of the added ion that is its cell's lowest in r²SCAN, with no interaction or barrier. Charge 0 wasn't searched, since all three traps of one electron that we tested gave it to the band in a larger cell. A formation energy has the Fermi level at the same method's conduction edge, counts F from ½F₂ and O from ½O₂ at rest, and has Kumagai and Oba's correction for a charge's images. A level (q/q′) is the Fermi level at which those charges' lowest forms tie. Unless they say otherwise, levels are counted from the same method's conduction edge in the perfect cell, with its atoms at rest, so a positive one is in the band. The valence edge is that cell's highest filled level, and a level under it means that the holes would rather be in the band. Two charges' forms may lie at different places, and what is calculated from both then includes the energy of that move. A site that has no such form, as one that traps nothing, has no value. At 30 sites of ten such defects in three compositions, r²SCAN's search was repeated with up to twice the starts and other random shakes. Of their 55 forms, 51 kept their energy within 0.05 eV. The other four differed by 0.3 to 0.5 eV (20 to 35% of r²SCAN's mean gap), two each way, so a search can miss a lower form. The two that fell were among the five traps beside F or Cl, so the level (+1/−1) may well be too high, there by 0.15 eV. In cells four times as large, relaxed again in r²SCAN at the lower cutoff and with no new search, 55 formation energies moved by 0.13 eV, and 39 levels by 0.12 (root mean squares; both about 9% of that gap). Those of charged added O, of two holes and of two trapped electrons moved by up to 0.5. At the same structures, 16 r²SCAN levels differed in VASP by 0.04 eV, and 47 formation energies by 0.08 (root mean squares; 3 and 6% of that gap). From each method's conduction edge, 27 two-electron levels of added O, and of N, F or Cl in an O's place, lay on average 0.60 eV higher in r²SCAN than in the RPA with G₀W₀'s edge, and 0.42 higher in HSE06 (20 and 14% of G₀W₀'s gap). DD-PBE0's and HISS's differed from the RPA's by 2 and 4% of it (root mean squares). No energy or level of this defect in an amorphous film was compared with a measurement, so those and their trends with composition are unchecked. In crystals, the enthalpies of making ZnF₂ and GaF₃ from their metals' oxides and F₂, with O₂ given off, were compared with measured ones, at 298 K and with r²SCAN's harmonic modes. HSE06's were 2.5% off (0.05 eV for each F; a root mean square), within our bar of 0.2 eV, r²SCAN's and DD-PBE0's 3%, and HISS's 6%. In crystalline In₂O₃ and ZnO, r²SCAN's search found no form that traps further electrons. That agrees with measured films of In₂O₃ and (Mg,Zn)O, in which F is a shallow donor, though most of their F gives no carrier. HSE06's gap of amorphous InGaZnO₄ is 21% under measured ones, and DD-PBE0's and HISS's are 8 to 9% over."], "members": [{"member": "cell 1, site 136 (Ga3)", "r²SCAN": -3.83, "HSE06": -3.39, "DD-PBE0": -3.03, "HISS": -3.51, "HSE06, relaxed": -3.36}, {"member": "cell 1, site 151 (Ga2Zn2)", "r²SCAN": -4.73, "HSE06": -4.28, "DD-PBE0": -3.89, "HISS": -4.28, "HSE06, relaxed": -4.25}, {"member": "cell 3, site 162 (Ga3)", "r²SCAN": -4.74, "HSE06": -4.21, "DD-PBE0": -3.73, "HISS": -4.11, "HSE06, relaxed": -4.19}, {"member": "cell 4, site 130 (Ga3)", "r²SCAN": -4.04, "HSE06": -3.61, "DD-PBE0": -3.21, "HISS": -3.52, "HSE06, relaxed": -3.59}, {"member": "cell 5, site 133 (Ga2Zn)", "r²SCAN": -4.24, "HSE06": -3.72, "DD-PBE0": -3.26, "HISS": -3.59, "HSE06, relaxed": -3.68}, {"member": "cell 5, site 72 (Ga3)", "r²SCAN": -4.34, "HSE06": -3.92, "DD-PBE0": -3.51, "HISS": -3.92, "HSE06, relaxed": -3.9}, {"member": "cell 6, site 113 (Ga3)", "r²SCAN": -2.99, "HSE06": -2.52, "DD-PBE0": -2.08, "HISS": -2.4, "HSE06, relaxed": -2.49}, {"member": "cell 6, site 141 (Ga2Zn)", "r²SCAN": -3.68, "HSE06": -3.22, "DD-PBE0": -2.81, "HISS": -3.22, "HSE06, relaxed": -3.19}, {"member": "cell 7, site 167 (Ga2Zn)", "r²SCAN": -3.66, "HSE06": -3.21, "DD-PBE0": -2.81, "HISS": -3.23, "HSE06, relaxed": -3.17}, {"member": "cell 8, site 132 (Ga3)", "r²SCAN": -4.72, "HSE06": -4.29, "DD-PBE0": -3.9, "HISS": -4.34, "HSE06, relaxed": -4.27}], "agreement": {"margin": 0.05, "all methods": {"on_each_member's_sign": {"agree": 10, "disagree": 0}, "on_each_pair's_order": {"agree": 39, "disagree": 0, "too_close_to_tell": 6}}, "HSE06 against r²SCAN": {"on_each_member's_sign": {"agree": 10, "disagree": 0}, "on_each_pair's_order": {"agree": 41, "disagree": 0, "too_close_to_tell": 4}, "mean_difference": 0.46, "mean_absolute_difference_as_percent_of_the_mean_size": 11.2, "mean_absolute_difference_in_changes_between_members_as_percent_of_their_mean_size": 6.2}, "DD-PBE0 against r²SCAN": {"on_each_member's_sign": {"agree": 10, "disagree": 0}, "on_each_pair's_order": {"agree": 40, "disagree": 0, "too_close_to_tell": 5}, "mean_difference": 0.874, "mean_absolute_difference_as_percent_of_the_mean_size": 21.3, "mean_absolute_difference_in_changes_between_members_as_percent_of_their_mean_size": 11.7}, "HISS against r²SCAN": {"on_each_member's_sign": {"agree": 10, "disagree": 0}, "on_each_pair's_order": {"agree": 40, "disagree": 0, "too_close_to_tell": 5}, "mean_difference": 0.485, "mean_absolute_difference_as_percent_of_the_mean_size": 11.8, "mean_absolute_difference_in_changes_between_members_as_percent_of_their_mean_size": 19.4}, "HSE06, relaxed against r²SCAN": {"on_each_member's_sign": {"agree": 10, "disagree": 0}, "on_each_pair's_order": {"agree": 41, "disagree": 0, "too_close_to_tell": 4}, "mean_difference": 0.488, "mean_absolute_difference_as_percent_of_the_mean_size": 11.9, "mean_absolute_difference_in_changes_between_members_as_percent_of_their_mean_size": 7.0}}}, {"quantity": "the energy of filling the same site's vacancy from ½F₂, from charge +2 to +1, with electrons at the conduction edge, in eV", "methods_and_checks": ["Plane-wave PAW DFT in our DFT code, in periodic amorphous cells of about 72 metal atoms that a learned potential quenched and r²SCAN relaxed. r²SCAN found the structures, and the hybrids are single points there. DD-PBE0 has 1/ε∞ of exact exchange, and HISS is a double range-separated hybrid. Each site is an O that was chosen at random, apart from its cell's others. \"HSE06, relaxed\" is no single point, but has each structure converged again in HSE06. At each charge DFT relaxed starting structures about the site. Where a first round of those gave a form of the wanted sort, with an even number of electrons, a learned potential proposed more. The lowest form of that sort was taken, which needn't be the lowest in the cell. Where hops were searched, it then settled, step by step, into any lower minimum that it reaches with its charge kept, either over less than 0.2 eV or, if that minimum is no hop away, by a way no higher than its lowest hop. The film wasn't annealed about it. At +1 it's the ion F⁻ at the chosen O's site, or within 2.5 Å of it. At −1, r²SCAN searched for a form that traps two further electrons on metals, of which one lies within 4.2 Å of that site or of the ion. Where there is none, or the level (+1/−1) lies over the conduction edge, it's a shallow donor as far as this search shows, and any such trap is at most metastable. Its starts had the ion at or beside its site, so that form and level are for an ion that has had no time to diffuse away. Parting into a neutral vacancy and a distant ion is often lower, and is estimated apart, where both were calculated. That adds the vacancy's formation energy to that of the added ion that is its cell's lowest in r²SCAN, with no interaction or barrier. Charge 0 wasn't searched, since all three traps of one electron that we tested gave it to the band in a larger cell. A formation energy has the Fermi level at the same method's conduction edge, counts F from ½F₂ and O from ½O₂ at rest, and has Kumagai and Oba's correction for a charge's images. A level (q/q′) is the Fermi level at which those charges' lowest forms tie. Unless they say otherwise, levels are counted from the same method's conduction edge in the perfect cell, with its atoms at rest, so a positive one is in the band. The valence edge is that cell's highest filled level, and a level under it means that the holes would rather be in the band. Two charges' forms may lie at different places, and what is calculated from both then includes the energy of that move. A site that has no such form, as one that traps nothing, has no value. At 30 sites of ten such defects in three compositions, r²SCAN's search was repeated with up to twice the starts and other random shakes. Of their 55 forms, 51 kept their energy within 0.05 eV. The other four differed by 0.3 to 0.5 eV (20 to 35% of r²SCAN's mean gap), two each way, so a search can miss a lower form. The two that fell were among the five traps beside F or Cl, so the level (+1/−1) may well be too high, there by 0.15 eV. In cells four times as large, relaxed again in r²SCAN at the lower cutoff and with no new search, 55 formation energies moved by 0.13 eV, and 39 levels by 0.12 (root mean squares; both about 9% of that gap). Those of charged added O, of two holes and of two trapped electrons moved by up to 0.5. At the same structures, 16 r²SCAN levels differed in VASP by 0.04 eV, and 47 formation energies by 0.08 (root mean squares; 3 and 6% of that gap). From each method's conduction edge, 27 two-electron levels of added O, and of N, F or Cl in an O's place, lay on average 0.60 eV higher in r²SCAN than in the RPA with G₀W₀'s edge, and 0.42 higher in HSE06 (20 and 14% of G₀W₀'s gap). DD-PBE0's and HISS's differed from the RPA's by 2 and 4% of it (root mean squares). No energy or level of this defect in an amorphous film was compared with a measurement, so those and their trends with composition are unchecked. In crystals, the enthalpies of making ZnF₂ and GaF₃ from their metals' oxides and F₂, with O₂ given off, were compared with measured ones, at 298 K and with r²SCAN's harmonic modes. HSE06's were 2.5% off (0.05 eV for each F; a root mean square), within our bar of 0.2 eV, r²SCAN's and DD-PBE0's 3%, and HISS's 6%. In crystalline In₂O₃ and ZnO, r²SCAN's search found no form that traps further electrons. That agrees with measured films of In₂O₃ and (Mg,Zn)O, in which F is a shallow donor, though most of their F gives no carrier. HSE06's gap of amorphous InGaZnO₄ is 21% under measured ones, and DD-PBE0's and HISS's are 8 to 9% over."], "members": [{"member": "cell 1, site 136 (Ga3)", "r²SCAN": -5.55, "HSE06": -5.6, "DD-PBE0": -6.26, "HISS": -6.39, "HSE06, relaxed": -5.62}, {"member": "cell 1, site 151 (Ga2Zn2)", "r²SCAN": -5.83, "HSE06": -5.98, "DD-PBE0": -6.7, "HISS": -6.86, "HSE06, relaxed": -5.98}, {"member": "cell 3, site 162 (Ga3)", "r²SCAN": -4.96, "HSE06": -4.99, "DD-PBE0": -5.59, "HISS": -5.59, "HSE06, relaxed": -5.01}, {"member": "cell 4, site 130 (Ga3)", "r²SCAN": -5.2, "HSE06": -5.31, "DD-PBE0": -5.97, "HISS": -6.02, "HSE06, relaxed": -5.34}, {"member": "cell 5, site 133 (Ga2Zn)", "r²SCAN": -5.03, "HSE06": -5.09, "DD-PBE0": -5.74, "HISS": -5.81, "HSE06, relaxed": -5.12}, {"member": "cell 5, site 72 (Ga3)", "r²SCAN": -5.16, "HSE06": -5.39, "DD-PBE0": -6.17, "HISS": -6.43, "HSE06, relaxed": -5.4}, {"member": "cell 6, site 113 (Ga3)", "r²SCAN": -4.99, "HSE06": -5.04, "DD-PBE0": -5.72, "HISS": -5.87, "HSE06, relaxed": -5.06}, {"member": "cell 6, site 141 (Ga2Zn)", "r²SCAN": -4.61, "HSE06": -4.58, "DD-PBE0": -5.13, "HISS": -5.01, "HSE06, relaxed": -4.61}, {"member": "cell 7, site 167 (Ga2Zn)", "r²SCAN": -5.03, "HSE06": -5.11, "DD-PBE0": -5.78, "HISS": -5.86, "HSE06, relaxed": -5.12}, {"member": "cell 8, site 132 (Ga3)", "r²SCAN": -4.52, "HSE06": -4.58, "DD-PBE0": -5.25, "HISS": -5.32, "HSE06, relaxed": -4.61}], "agreement": {"margin": 0.05, "all methods": {"on_each_member's_sign": {"agree": 10, "disagree": 0}, "on_each_pair's_order": {"agree": 38, "disagree": 2, "too_close_to_tell": 5}}, "HSE06 against r²SCAN": {"on_each_member's_sign": {"agree": 10, "disagree": 0}, "on_each_pair's_order": {"agree": 39, "disagree": 0, "too_close_to_tell": 6}, "mean_difference": -0.079, "mean_absolute_difference_as_percent_of_the_mean_size": 1.7, "mean_absolute_difference_in_changes_between_members_as_percent_of_their_mean_size": 17.8}, "DD-PBE0 against r²SCAN": {"on_each_member's_sign": {"agree": 10, "disagree": 0}, "on_each_pair's_order": {"agree": 39, "disagree": 1, "too_close_to_tell": 5}, "mean_difference": -0.743, "mean_absolute_difference_as_percent_of_the_mean_size": 14.6, "mean_absolute_difference_in_changes_between_members_as_percent_of_their_mean_size": 32.4}, "HISS against r²SCAN": {"on_each_member's_sign": {"agree": 10, "disagree": 0}, "on_each_pair's_order": {"agree": 38, "disagree": 1, "too_close_to_tell": 6}, "mean_difference": -0.828, "mean_absolute_difference_as_percent_of_the_mean_size": 16.3, "mean_absolute_difference_in_changes_between_members_as_percent_of_their_mean_size": 56.1}, "HSE06, relaxed against r²SCAN": {"on_each_member's_sign": {"agree": 10, "disagree": 0}, "on_each_pair's_order": {"agree": 39, "disagree": 0, "too_close_to_tell": 6}, "mean_difference": -0.099, "mean_absolute_difference_as_percent_of_the_mean_size": 1.9, "mean_absolute_difference_in_changes_between_members_as_percent_of_their_mean_size": 16.3}}}, {"quantity": "the barrier of the lowest hop found at charge +1 (F moves to another place), in eV", "methods_and_checks": ["Plane-wave PAW DFT in our DFT code, in periodic amorphous cells of about 72 metal atoms that a learned potential quenched and r²SCAN relaxed. r²SCAN found the structures, and the hybrids are single points there. DD-PBE0 has 1/ε∞ of exact exchange, and HISS is a double range-separated hybrid. Each site is an O that was chosen at random, apart from its cell's others. \"HSE06, relaxed\" is no single point, but has each structure converged again in HSE06. At each charge DFT relaxed starting structures about the site. Where a first round of those gave a form of the wanted sort, with an even number of electrons, a learned potential proposed more. The lowest form of that sort was taken, which needn't be the lowest in the cell. Where hops were searched, it then settled, step by step, into any lower minimum that it reaches with its charge kept, either over less than 0.2 eV or, if that minimum is no hop away, by a way no higher than its lowest hop. The film wasn't annealed about it. At +1 it's the ion F⁻ at the chosen O's site, or within 2.5 Å of it. At −1, r²SCAN searched for a form that traps two further electrons on metals, of which one lies within 4.2 Å of that site or of the ion. Where there is none, or the level (+1/−1) lies over the conduction edge, it's a shallow donor as far as this search shows, and any such trap is at most metastable. Its starts had the ion at or beside its site, so that form and level are for an ion that has had no time to diffuse away. Parting into a neutral vacancy and a distant ion is often lower, and is estimated apart, where both were calculated. That adds the vacancy's formation energy to that of the added ion that is its cell's lowest in r²SCAN, with no interaction or barrier. Charge 0 wasn't searched, since all three traps of one electron that we tested gave it to the band in a larger cell. A hop moves the defect by over 1.5 Å, or changes which anions are bonded to each other. It keeps its charge all the way, and in r²SCAN has a barrier back of at least 0.15 eV. Ways on which the charge leaves for a band weren't aimed at, and don't count. A move of under 2.5 Å counts only if the ion both loses a metal and gains one. Changing places with an O was hardly searched. A hop may only cross the void that it's in, and leaving that can take several times as much, so the lowest doesn't show how mobile it is. Its hops were aimed at places between the film's atoms. Most leave its own site vacant, though an O may move in. Those by way of a second vacancy, which may be far lower, weren't searched. A hop's barrier is r²SCAN's highest saddle over the start, with no zero-point energy or correction for images. Where it has several, those within 0.1 eV of that one were tested too, and some lower ones, as where its prefactor is large. Its rate adds the waiting time over any of them that lengthens the wait by a quarter or more in some method. An untested one may still be the slowest. A rate is along that one way, and counts no time in any minimum but the start. A hop's end may fall further. A single hop may be undone, so these aren't the activation energies of diffusion. A hop is a site's lowest of its sort in r²SCAN, even where the defect would sooner ionise. A site has no value where none of that sort was converged, and may have none where its search suggests a lower one, so those that have one needn't be typical. Nor has it one in a method in which the hop is shallow, with a filled level at its start or a counted saddle over the conduction edge or within 0.3 eV of it. Of a site's hops that end with the same sort of bonds among anions, only the lowest counts, and none does where a lower way was left unjoined. At 14 sites of seven such defects in two compositions, r²SCAN's search was repeated with about twice the starts and paths. Two, of F and Cl in an O's place, found lower starts and hadn't ended. Of the others' 14 lowest barriers, eight stayed within 0.05 eV, and six fell, by 3 to 23%, so a lower hop is often missed. Converged again in cells four times as large, in r²SCAN at the lower cutoff, 13 barriers moved by 0.06 eV (root mean square; 4% of their mean), and one of them by about 20%. Another, which moves 26 atoms, didn't converge there. At the same structures, 94 r²SCAN barriers, none of them O₂'s, differed in VASP by 0.05 eV (root mean square; 4% of their mean), and the oxide ion's by 9%. Against the RPA at the same structures, 131 barriers of F, Cl, N₂ and the oxide ion differed by 8% in r²SCAN, 4% in HSE06, 5% in DD-PBE0 and 14% in HISS (root mean squares, over their mean of 1.3 eV). These defects' prefactors weren't tested, and nor was the harmonic approximation. We know of no measured barrier or rate that is surely this defect's, so these values are unchecked."], "members": [{"member": "cell 1, site 136 (Ga3)", "r²SCAN": 2.27, "HSE06": 2.3, "DD-PBE0": 2.34, "HISS": 2.4, "HSE06, relaxed": 2.31}, {"member": "cell 1, site 151 (Ga2Zn2)", "note": "Its own metals are GaZn. It starts from a lower form than the first search's, into which it settled.", "r²SCAN": 1.54, "HSE06": 1.65, "DD-PBE0": 1.74, "HISS": 1.89, "HSE06, relaxed": 1.65}, {"member": "cell 2, site 108 (Ga3)", "note": "Its own metals are Ga2. It starts from a lower form than the first search's, into which it settled.", "r²SCAN": 0.52, "HSE06": 0.52, "DD-PBE0": 0.54, "HISS": 0.57, "HSE06, relaxed": 0.52}, {"member": "cell 2, site 161 (Ga3)", "note": "It starts from a lower form than the first search's, into which it settled.", "r²SCAN": 1.21, "HSE06": 1.1, "DD-PBE0": 0.95, "HISS": 0.74, "HSE06, relaxed": 1.1}, {"member": "cell 3, site 145 (Ga3)", "note": "Its own metals are Ga2. It starts from a lower form than the first search's, into which it settled.", "r²SCAN": 0.97, "HSE06": 1.02, "DD-PBE0": 1.06, "HISS": 1.13, "HSE06, relaxed": 1.02}, {"member": "cell 4, site 169 (Ga3)", "note": "Its own metals are Ga2. Its defect led to a lower form of the cell. It starts from a lower form than the first search's, into which it settled.", "r²SCAN": 1.01, "HSE06": 1.04, "DD-PBE0": 1.05, "HISS": 1.02, "HSE06, relaxed": 1.05}, {"member": "cell 5, site 133 (Ga2Zn)", "r²SCAN": 1.58, "HSE06": 1.6, "DD-PBE0": 1.62, "HISS": 1.66, "HSE06, relaxed": 1.6}, {"member": "cell 5, site 72 (Ga3)", "note": "Its own metals are Ga2.", "r²SCAN": 1.95, "HSE06": 2.05, "DD-PBE0": 2.14, "HISS": 2.31, "HSE06, relaxed": 2.05}, {"member": "cell 6, site 113 (Ga3)", "note": "Its own metals are Ga2.", "r²SCAN": 1.24, "HSE06": 1.23, "DD-PBE0": 1.22, "HISS": 1.18, "HSE06, relaxed": 1.23}, {"member": "cell 6, site 141 (Ga2Zn)", "note": "Its own metals are Ga2.", "r²SCAN": 1.46, "HSE06": 1.43, "DD-PBE0": 1.39, "HISS": 1.31, "HSE06, relaxed": 1.43}, {"member": "cell 7, site 167 (Ga2Zn)", "r²SCAN": 1.7, "HSE06": 1.72, "DD-PBE0": 1.78, "HISS": 1.88, "HSE06, relaxed": 1.71}, {"member": "cell 7, site 93 (Ga3)", "note": "It starts from a lower form than the first search's, into which it settled.", "r²SCAN": 0.58, "HSE06": 0.58, "DD-PBE0": 0.61, "HISS": 0.65, "HSE06, relaxed": 0.58}, {"member": "cell 8, site 132 (Ga3)", "note": "Its own metals are Ga2.", "r²SCAN": 1.45, "HSE06": 1.51, "DD-PBE0": 1.54, "HISS": 1.63, "HSE06, relaxed": 1.51}, {"member": "cell 8, site 161 (Ga2Zn)", "note": "Its own metals are GaZn. It starts from a lower form than the first search's, into which it settled.", "r²SCAN": 0.23, "HSE06": 0.27, "DD-PBE0": 0.3, "HISS": 0.35, "HSE06, relaxed": 0.26}], "agreement": {"margin": 0.05, "all methods": {"on_each_member's_sign": {"agree": 14, "disagree": 0}, "on_each_pair's_order": {"agree": 82, "disagree": 2, "too_close_to_tell": 7}}, "HSE06 against r²SCAN": {"on_each_member's_sign": {"agree": 14, "disagree": 0}, "on_each_pair's_order": {"agree": 87, "disagree": 0, "too_close_to_tell": 4}, "mean_difference": 0.0221, "mean_absolute_difference_as_percent_of_the_mean_size": 3.4, "mean_absolute_difference_in_changes_between_members_as_percent_of_their_mean_size": 9.2}, "DD-PBE0 against r²SCAN": {"on_each_member's_sign": {"agree": 14, "disagree": 0}, "on_each_pair's_order": {"agree": 84, "disagree": 2, "too_close_to_tell": 5}, "mean_difference": 0.0407, "mean_absolute_difference_as_percent_of_the_mean_size": 7.2, "mean_absolute_difference_in_changes_between_members_as_percent_of_their_mean_size": 17.8}, "HISS against r²SCAN": {"on_each_member's_sign": {"agree": 14, "disagree": 0}, "on_each_pair's_order": {"agree": 82, "disagree": 2, "too_close_to_tell": 7}, "mean_difference": 0.0721, "mean_absolute_difference_as_percent_of_the_mean_size": 13.4, "mean_absolute_difference_in_changes_between_members_as_percent_of_their_mean_size": 33.9}, "HSE06, relaxed against r²SCAN": {"on_each_member's_sign": {"agree": 14, "disagree": 0}, "on_each_pair's_order": {"agree": 86, "disagree": 0, "too_close_to_tell": 5}, "mean_difference": 0.0221, "mean_absolute_difference_as_percent_of_the_mean_size": 3.4, "mean_absolute_difference_in_changes_between_members_as_percent_of_their_mean_size": 9.3}}}, {"quantity": "the barrier of the lowest hop found at charge +1 (F changes places with an O), in eV", "methods_and_checks": ["Plane-wave PAW DFT in our DFT code, in periodic amorphous cells of about 72 metal atoms that a learned potential quenched and r²SCAN relaxed. r²SCAN found the structures, and the hybrids are single points there. DD-PBE0 has 1/ε∞ of exact exchange, and HISS is a double range-separated hybrid. Each site is an O that was chosen at random, apart from its cell's others. \"HSE06, relaxed\" is no single point, but has each structure converged again in HSE06. At each charge DFT relaxed starting structures about the site. Where a first round of those gave a form of the wanted sort, with an even number of electrons, a learned potential proposed more. The lowest form of that sort was taken, which needn't be the lowest in the cell. Where hops were searched, it then settled, step by step, into any lower minimum that it reaches with its charge kept, either over less than 0.2 eV or, if that minimum is no hop away, by a way no higher than its lowest hop. The film wasn't annealed about it. At +1 it's the ion F⁻ at the chosen O's site, or within 2.5 Å of it. At −1, r²SCAN searched for a form that traps two further electrons on metals, of which one lies within 4.2 Å of that site or of the ion. Where there is none, or the level (+1/−1) lies over the conduction edge, it's a shallow donor as far as this search shows, and any such trap is at most metastable. Its starts had the ion at or beside its site, so that form and level are for an ion that has had no time to diffuse away. Parting into a neutral vacancy and a distant ion is often lower, and is estimated apart, where both were calculated. That adds the vacancy's formation energy to that of the added ion that is its cell's lowest in r²SCAN, with no interaction or barrier. Charge 0 wasn't searched, since all three traps of one electron that we tested gave it to the band in a larger cell. A hop moves the defect by over 1.5 Å, or changes which anions are bonded to each other. It keeps its charge all the way, and in r²SCAN has a barrier back of at least 0.15 eV. Ways on which the charge leaves for a band weren't aimed at, and don't count. A move of under 2.5 Å counts only if the ion both loses a metal and gains one. Changing places with an O was hardly searched. A hop may only cross the void that it's in, and leaving that can take several times as much, so the lowest doesn't show how mobile it is. Its hops were aimed at places between the film's atoms. Most leave its own site vacant, though an O may move in. Those by way of a second vacancy, which may be far lower, weren't searched. A hop's barrier is r²SCAN's highest saddle over the start, with no zero-point energy or correction for images. Where it has several, those within 0.1 eV of that one were tested too, and some lower ones, as where its prefactor is large. Its rate adds the waiting time over any of them that lengthens the wait by a quarter or more in some method. An untested one may still be the slowest. A rate is along that one way, and counts no time in any minimum but the start. A hop's end may fall further. A single hop may be undone, so these aren't the activation energies of diffusion. A hop is a site's lowest of its sort in r²SCAN, even where the defect would sooner ionise. A site has no value where none of that sort was converged, and may have none where its search suggests a lower one, so those that have one needn't be typical. Nor has it one in a method in which the hop is shallow, with a filled level at its start or a counted saddle over the conduction edge or within 0.3 eV of it. Of a site's hops that end with the same sort of bonds among anions, only the lowest counts, and none does where a lower way was left unjoined. At 14 sites of seven such defects in two compositions, r²SCAN's search was repeated with about twice the starts and paths. Two, of F and Cl in an O's place, found lower starts and hadn't ended. Of the others' 14 lowest barriers, eight stayed within 0.05 eV, and six fell, by 3 to 23%, so a lower hop is often missed. Converged again in cells four times as large, in r²SCAN at the lower cutoff, 13 barriers moved by 0.06 eV (root mean square; 4% of their mean), and one of them by about 20%. Another, which moves 26 atoms, didn't converge there. At the same structures, 94 r²SCAN barriers, none of them O₂'s, differed in VASP by 0.05 eV (root mean square; 4% of their mean), and the oxide ion's by 9%. Against the RPA at the same structures, 131 barriers of F, Cl, N₂ and the oxide ion differed by 8% in r²SCAN, 4% in HSE06, 5% in DD-PBE0 and 14% in HISS (root mean squares, over their mean of 1.3 eV). These defects' prefactors weren't tested, and nor was the harmonic approximation. We know of no measured barrier or rate that is surely this defect's, so these values are unchecked."], "members": [{"member": "cell 3, site 162 (Ga3)", "note": "Its own metals are Ga2.", "r²SCAN": 1.46, "HSE06": 1.52, "DD-PBE0": 1.5, "HISS": 1.53, "HSE06, relaxed": 1.52}, {"member": "cell 4, site 130 (Ga3)", "note": "Its own metals are Ga2.", "r²SCAN": 1.39, "HSE06": 1.49, "DD-PBE0": 1.55, "HISS": 1.63, "HSE06, relaxed": 1.49}], "agreement": {"margin": 0.05, "all methods": {"on_each_member's_sign": {"agree": 2, "disagree": 0}, "on_each_pair's_order": {"agree": 0, "disagree": 1}}, "HSE06 against r²SCAN": {"on_each_member's_sign": {"agree": 2, "disagree": 0}, "on_each_pair's_order": {"agree": 0, "disagree": 0, "too_close_to_tell": 1}, "mean_difference": 0.08, "mean_absolute_difference_as_percent_of_the_mean_size": 5.6, "mean_absolute_difference_in_changes_between_members_as_percent_of_their_mean_size": 57.1}, "DD-PBE0 against r²SCAN": {"on_each_member's_sign": {"agree": 2, "disagree": 0}, "on_each_pair's_order": {"agree": 0, "disagree": 0, "too_close_to_tell": 1}, "mean_difference": 0.1, "mean_absolute_difference_as_percent_of_the_mean_size": 7.0, "mean_absolute_difference_in_changes_between_members_as_percent_of_their_mean_size": 171.4}, "HISS against r²SCAN": {"on_each_member's_sign": {"agree": 2, "disagree": 0}, "on_each_pair's_order": {"agree": 0, "disagree": 1}, "mean_difference": 0.155, "mean_absolute_difference_as_percent_of_the_mean_size": 10.9, "mean_absolute_difference_in_changes_between_members_as_percent_of_their_mean_size": 242.9}, "HSE06, relaxed against r²SCAN": {"on_each_member's_sign": {"agree": 2, "disagree": 0}, "on_each_pair's_order": {"agree": 0, "disagree": 0, "too_close_to_tell": 1}, "mean_difference": 0.08, "mean_absolute_difference_as_percent_of_the_mean_size": 5.6, "mean_absolute_difference_in_changes_between_members_as_percent_of_their_mean_size": 57.1}}}]}